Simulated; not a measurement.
{"formula": "CaMg3GeN4", "space_group": "I4_1/a", "property": "spin–orbit splittings at the band edges", "method": {"name": "r²SCAN with spin–orbit coupling", "program": "dft", "known_error": "In our tests on 11 semiconductors with no atom heavier than tellurium, r²SCAN's split-off energies were typically 5% under the measured ones (in Carrier and Wei, arXiv:cond-mat/0403409), while its gaps are usually too narrow, and its spin splittings have had only one test against measurement (Sakano et al., arXiv:1205.3005)."}, "notes": ["The bands, and so the gap, were made self-consistent with spin–orbit coupling, with no atom moved.", "The crystal has an inversion, which with time reversal keeps every level twofold, so no band's spins are split.", "Coordinates of k are in the reciprocal axes of the conventional cell.", "The remaining notes are on the crystal's structure and ground state.", "The gap in r²SCAN is typically 20 to 30% too narrow, by our tests."], "values": {"r²SCAN_gap_without_the_coupling_eV": 2.78, "r²SCAN_gap_with_the_coupling_eV": 2.78, "valence_top_at": "near k = (0.23, 0.15, 0.79)", "conduction_bottom_at": "Γ", "valence_spin_splitting_meV": 0, "valence_spin_splitting_coefficient_α_eV_Å": 0, "conduction_spin_splitting_meV": 0, "conduction_spin_splitting_coefficient_α_eV_Å": 0}, "structure": {"origin_choice": 2, "cell": {"a": 11.632, "c": 13.499}, "sites": [["Ca", "16f", 0.2309, 0.0108, 0.4041], ["Mg", "16f", 0.003, 0.1069, 0.3182], ["Mg", "16f", 0.0184, 0.089, 0.0604], ["Mg", "16f", 0.0276, 0.0923, 0.5611], ["Ge", "16f", 0.0348, 0.0749, 0.8056], ["N", "16f", 0.0535, 0.4047, 0.9205], ["N", "16f", 0.0622, 0.4264, 0.6943], ["N", "16f", 0.0858, 0.4214, 0.1842], ["N", "16f", 0.0923, 0.4211, 0.4486]], "relaxed_in": "r²SCAN", "starting_structure": "a guess, made by putting other elements into another crystal's structure, and relaxing or resizing it with learned potentials"}, "ground_state": {"method": "r²SCAN", "program": "dft", "energy_above_hull_meV_per_atom": 0, "magnetic_order": "none"}, "notes_on_the_results": {"notes": ["Without the coupling, neither edge is a threefold level that lies clear of the other bands, so no split-off energy is given."]}, "run_times": {"this_property": ["r²SCAN+SOC single point with band energies (72 atoms, 16 k-points, with a search for the band edges over many further k-points): 76 s on 16 vCPUs (AMD EPYC)."]}}